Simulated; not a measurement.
{"formula": "Co13Rh3", "space_group": "P-6m2", "property": "plasma frequency and Fermi velocity", "method": {"name": "r²SCAN", "program": "The DFT code and BoltzTraP2 26.3.1", "known_error": "In our tests on 28 metals, its plasma frequencies missed the measured ones by 13% in the median and were mostly too high, most of all in the magnets Fe and FeSn, at 1.7 and 2.6 times the measured."}, "notes": ["BoltzTraP2 interpolated the bands from 1524 irreducible k-points. The sums over the Fermi surface are at 300 K, without spin–orbit coupling. The plasma frequency is Drude's, unscreened. All electrons are taken to have one mean free path λ, which isn't calculated. Correlations that make electrons heavier are left out.", "These are the figures of the magnetic order that is given, and can change much with that order.", "The remaining notes are on the crystal's structure and ground state.", "r²SCAN puts the magnetic metals Cr, Fe and Co too low in energy beside many of their compounds, so one that has been made can seem unstable, most of all where that element is among its competing phases.", "r²SCAN can give a metal moments that are too large, or that the real one lacks, and can choose the wrong order."], "caution": "The crystal's structure or ground state is in some doubt; see the notes after the results.", "structure": {"cell": {"a": 5.081, "c": 8.223}, "sites": [["Co", "1a", 0, 0, 0], ["Co", "3j", 0.4961, 0.5039, 0], ["Co", "3k", 0.8405, 0.1595, 0.5], ["Co", "6n", 0.165, 0.835, 0.2452], ["Rh", "1d", "1/3", "2/3", 0.5], ["Rh", "2i", "2/3", "1/3", 0.2528]], "relaxed_in": "r²SCAN", "starting_structure": "a calculated one from the Alexandria database"}, "values": {"plasma_frequency_eV": 5.28, "rms_fermi_velocity_1e5_m_per_s": 4.25, "resistivity_times_mean_free_path_1e-16_ohm_m2": 10.4, "lowest_plasma_frequency_eV": 5.19, "highest_plasma_frequency_eV": 5.33, "resistivity_times_mean_free_path_along_best_axis_1e-16_ohm_m2": 10.1, "resistivity_times_mean_free_path_along_worst_axis_1e-16_ohm_m2": 10.6, "spin_polarisation_of_current_percent": 63}, "ground_state": {"method": "r²SCAN", "program": "dft", "energy_above_hull_meV_per_atom": 26, "magnetic_order": "ferromagnetic"}, "notes_on_the_results": {"notes": ["The plasma frequency is 5.33 eV in the ab plane and 5.19 along c, with a root mean square of 5.28.", "The resistivity times λ is 10.6 × 10⁻¹⁶ Ω m² in the ab plane and 10.1 along c, with a harmonic mean of 10.4.", "The mean plasma frequency is 4.77 eV for the majority spin and 2.26 eV for the minority spin, which add in squares. In these sums the two spins have 0.14 and 0.54 states per eV and atom, with root-mean-square velocities of 8.58 and 2.04 × 10⁵ m/s. With one relaxation time, the current's spin polarisation is 63%, in favour of the majority spin.", "The remaining notes are on the crystal's structure and ground state.", "The ground state leaves out spin–orbit coupling, which is strong on Rh, and can change or remove the moments, and with them the order and any gap."]}, "run_times": {"this_property": ["r²SCAN single point with band energies, 21 runs (16 atoms, 600 k-points, spin-polarised): from 32 s (bands at 105 k-points) to 2.2 min (bands at 210 k-points) on 16 vCPUs, summing to 31 min.", "BoltzTraP2, band interpolation and Boltzmann transport, 5 runs (16 atoms): from 22 s (26 bands, 48 irreducible k-points) to 52 s (29 bands, 1,524 irreducible k-points) on 4 vCPUs, summing to 2.9 min.", "Together these used 8.5 vCPU-hours."]}}